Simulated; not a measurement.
{"formula": "Rb2MnSnBr6", "space_group": "Fm-3m", "property": "orbital make-up of the electronic states", "method": {"name": "r²SCAN+U+rVV10 (U = 1.7 eV on Mn), with Löwdin's projections of the states", "program": "our DFT code", "known_error": "In our tests on eleven compounds of Cr to Ni, VASP's U, which acts on other orbitals than our DFT code's, gave the d states 1 to 9 points more of the valence edge, in one made the lowest empty state another band's, and moved the d states' centre up by up to 0.4 eV and the anion's p down by up to 0.6 in the five where those were compared, while another choice of orbitals often changes a share by 10 to 60% of itself."}, "notes": ["Our DFT code projects the states on free atoms' orbitals, made orthogonal by Löwdin's method, and our own script averages over energy, so counts and shares are approximate.", "A shell's centre is the mean energy of the middle 80% of its filled states, over all its element's atoms, and its marks are the means around their 10% and 90% points. Its count includes its share of the bonds, so a formally empty shell has one too.", "Energies are from the valence-band top, and states are counted down to −12 eV, or −17 for Rb 4p, Sn 5s, Sn 5p and Br 4p. A shell may have gaps between its marks, so its centre is a mean and needn't be a level. Weight in a distant band can pull a mark far out, and the centre too.", "The U lowers the filled states of the shell that it acts on and raises the empty ones, so these figures depend on its size.", "The shares of the highest filled and the lowest empty state are means over any states that are degenerate with them. Those within 0.3 eV can differ, since a flatter band nearby can outweigh that state.", "The rest of the states lies in shells that aren't named, such as most elements' outer s, or in no orbital, as between the atoms. Most metals' empty p shells aren't projected on, so their neighbours' counts and shares take in part of that weight.", "These states are calculated without spin–orbit coupling, which would split Br 4p, Rb 4p and Sn 5p.", "The remaining notes are on the crystal's structure and ground state.", "In our tests on five chlorides and bromides, the gap in r²SCAN with a U was up to 1.5 eV too narrow.", "r²SCAN+U+rVV10 can choose the wrong magnetic order, or give one to a crystal that really has none."], "values": {"filled_shells": {"Rb 4p": {"electrons_per_atom": 6.0, "centre_eV": -10.88, "lower_mark_eV": -10.9, "upper_mark_eV": -10.8}, "Mn 3d": {"electrons_per_atom": 5.2, "centre_eV": -3.99, "lower_mark_eV": -4.9, "upper_mark_eV": -2.0}, "Sn 5s": {"electrons_per_atom": 1.9, "centre_eV": -5.2, "lower_mark_eV": -8.4, "upper_mark_eV": -0.4}, "Sn 5p": {"electrons_per_atom": 1.5, "centre_eV": null, "lower_mark_eV": null, "upper_mark_eV": -2.3}, "Br 4p": {"electrons_per_atom": 5.6, "centre_eV": -2.61, "lower_mark_eV": -4.5, "upper_mark_eV": -1.6}}, "shares_within_0.3_eV_of_the_valence_band_top_percent": {"Br 4p": 58, "Sn 5s": 25, "Mn 3d": 11, "Sn 5p": 2, "the rest": 4}, "shares_within_0.3_eV_of_the_conduction_band_bottom_percent": {"Sn 5p": 52, "Mn 3d": 12, "Br 4p": 6, "the rest": 30}, "shares_of_the_highest_filled_state_percent": {"Br 4p": 60, "Sn 5s": 25, "Mn 3d": 9, "Sn 5p": 2, "the rest": 4}, "shares_of_the_lowest_empty_state_percent": {"Sn 5p": 56, "Mn 3d": 5, "Br 4p": 3, "the rest": 36}}, "structure": {"cell": {"a": 11.086}, "sites": [["Rb", "8c", 0.25, 0.25, 0.25], ["Mn", "4a", 0, 0, 0], ["Sn", "4b", 0.5, 0.5, 0.5], ["Br", "24e", 0.2395, 0, 0]], "relaxed_in": "r²SCAN+U+rVV10 (U = 1.7 eV on Mn)", "starting_structure": "a calculated one from the Open Quantum Materials Database"}, "ground_state": {"method": "r²SCAN+U+rVV10", "program": "our DFT code", "energy_above_hull_meV_per_atom": 49, "magnetic_order": "antiferromagnetic"}, "notes_on_the_results": {"notes": ["Part of Sn 5p lies far down, among the s bands, which pull its lower mark down to −14.9 eV, and can pull its centre too, which comes out at −5.49 eV, so neither is given as a value.", "The highest energy at which Rb 4p holds most of the states is −10.83 eV, and the next band begins 3.30 eV above that."]}, "run_times": {"this_property": ["Our DFT code, r²SCAN+U+rVV10 single point with density of states (20 atoms, 4×4×4 k-mesh, 9×9×9 k-mesh for the density of states, spin-polarised): 79 s on 16 vCPUs (Intel Xeon)."]}}